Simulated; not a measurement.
{"formula": "C9H20N2O4", "space_group": "Cmc2_1", "property": "spin–orbit splittings at the band edges", "method": {"name": "r²SCAN with spin–orbit coupling", "program": "dft", "known_error": "In our tests on 11 semiconductors with no atom heavier than tellurium, r²SCAN's split-off energies were typically 5% under the measured ones (in Carrier and Wei, arXiv:cond-mat/0403409), while its gaps are usually too narrow, and its spin splittings have had only one test against measurement (Sakano et al., arXiv:1205.3005)."}, "notes": ["The bands, and so the gap, were made self-consistent with spin–orbit coupling, with no atom moved.", "Coordinates of k are in the reciprocal axes of the conventional cell.", "The remaining notes are on the crystal's structure and ground state.", "In a crystal of molecules, the gap in r²SCAN+rVV10 was typically 35 to 45% narrower than by G₀W₀ in our tests."], "values": {"r²SCAN_gap_without_the_coupling_eV": 4.16, "r²SCAN_gap_with_the_coupling_eV": 4.16, "valence_top_at": "near k = (0.33, 0, 0.33)", "conduction_bottom_at": "near k = (0.67, 0, 0)", "valence_spin_splitting_meV": 0, "conduction_spin_splitting_meV": 0}, "structure": {"cell": {"a": 11.276, "b": 10.3, "c": 9.467}, "sites": [["C", "4a", 0, 0.1532, 0], ["C", "8b", 0.11, 0.124, 0.0879], ["C", "8b", 0.1171, 0.2066, 0.2217], ["C", "8b", 0.1439, 0.3491, 0.1914], ["C", "8b", 0.2094, 0.1535, 0.3243], ["H", "4a", 0, 0.1004, 0.3436], ["H", "4a", 0, 0.129, 0.7911], ["H", "4a", 0, 0.2546, 0.966], ["H", "4a", 0, 0.2582, 0.3836], ["H", "8b", 0.0917, 0.3907, 0.1058], ["H", "8b", 0.1085, 0.0208, 0.1161], ["H", "8b", 0.1291, 0.4084, 0.2852], ["H", "8b", 0.1902, 0.1406, 0.0255], ["H", "8b", 0.1917, 0.0521, 0.3499], ["H", "8b", 0.208, 0.2095, 0.4223], ["H", "8b", 0.2021, 0.3393, 0.7788], ["H", "8b", 0.2374, 0.3567, 0.1626], ["O", "4a", 0, 0.0739, 0.8762], ["O", "4a", 0, 0.1944, 0.6224], ["O", "4a", 0, 0.3728, 0.7455], ["O", "4a", 0, 0.3815, 0.5161], ["N", "4a", 0, 0.1927, 0.2997], ["N", "4a", 0, 0.3177, 0.6295]], "relaxed_in": "r²SCAN+rVV10", "starting_structure": "a measured one from the Crystallography Open Database"}, "ground_state": {"method": "r²SCAN+rVV10", "program": "dft", "energy_above_hull_meV_per_atom": 210, "magnetic_order": "none"}, "notes_on_the_results": {"notes": ["Without the coupling, neither edge is a threefold level that lies clear of the other bands, so no split-off energy is given.", "Spins at the valence edge: the band's two branches lie within 1 meV of each other. The edge is a valley away from the k-points at which time reversal makes them meet, so it has no linear coefficient.", "Spins at the conduction edge: the band's two branches lie within 1 meV of each other. The edge lies 0.186 Å⁻¹ from the zone-boundary point k = (1, 0, 0), where time reversal makes them meet, and 4.7 meV lower than the band there. That is more than the splitting, so the edge has been moved by something else, and no linear coefficient describes it.", "The remaining notes are on the crystal's structure and ground state.", "Its volume ends 7% smaller than in the measured structure from which it began. The calculation leaves out thermal and zero-point expansion."]}, "run_times": {"this_property": ["r²SCAN single point (70 atoms, 16 k-points): 24 s on 4 vCPUs (Intel Xeon).", "r²SCAN single point (70 atoms, 72 k-points): 17 s on 16 vCPUs (Intel Xeon).", "r²SCAN single point with band energies, 2 runs (70 atoms, 16 k-points): 12 s (bands at 18 k-points) and 15 s (bands at 44 k-points) on 16 vCPUs (AMD EPYC).", "r²SCAN+SOC single point with band energies (70 atoms, 16 k-points, with a search for the band edges over many further k-points): 96 s on 16 vCPUs (AMD EPYC).", "Together these used 39 vCPU-minutes."]}}